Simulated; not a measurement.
{"formula": "Sr3Ni3Si7", "space_group": "Amm2", "property": "orbital make-up of the electronic states", "method": {"name": "r²SCAN, with Löwdin's projections of the states", "program": "our DFT code", "known_error": "In our tests on 61 crystals, our DFT code and VASP agreed within 0.05 eV on a centre and 1 point on a share nine times in ten, but another choice of orbitals often changes a share by 10 to 60% of itself, and typically moves a centre by 0.1 eV, or by 0.3 for an early metal's d and 0.7 for a metal's p."}, "notes": ["Our DFT code projects the states on free atoms' orbitals, made orthogonal by Löwdin's method, and our own script averages over energy, so counts and shares are approximate.", "A shell's centre is the mean energy of the middle 80% of its filled states, over all its element's atoms, and its marks are the means around their 10% and 90% points. Its count includes its share of the bonds, so a formally empty shell has one too.", "Energies are from the Fermi level, and states are counted down to −12 eV, or −17 for Si 3p. A shell may have gaps between its marks, so its centre is a mean and needn't be a level. Weight in a distant band can pull a mark far out, and the centre too.", "Densities of states are of both spins, and are converged to about 5%, except beside narrow peaks and in dips. Those at the Fermi level are averaged over about 0.1 eV, so beside a steep edge they take in its tail.", "The rest of the states lies in shells that aren't named, such as most elements' outer s, or in no orbital, as between the atoms. Most metals' empty p shells aren't projected on, so their neighbours' counts and shares take in part of that weight.", "The empty d shell of Sr is projected on for the shares, and not for the counts.", "The d shell of Sr is wide enough to take in part of the neighbours' states, so its weight at the Fermi level can be too high."], "values": {"filled_shells": {"Ni 3d": {"electrons_per_atom": 8.9, "centre_eV": -2.3, "lower_mark_eV": -3.6, "upper_mark_eV": -1.1}, "Si 3p": {"electrons_per_atom": 3.1, "centre_eV": -3.23, "lower_mark_eV": -7.4, "upper_mark_eV": -0.7}}, "states_at_the_fermi_level_per_eV_per_atom": 0.34, "mean_states_per_eV_per_atom_in_ranges_from_the_fermi_level": {"−1.5 to 0 eV": 0.55, "−0.3 to 0 eV": 0.36, "0 to 0.3 eV": 0.35, "0 to 1.5 eV": 0.3}, "shares_at_the_fermi_level_percent": {"Si 3p": 43, "Ni 3d": 24, "Sr 4d": 20, "the rest": 14}, "states_at_the_fermi_level_per_eV_per_atom_of_its_element": {"Sr 4d": 0.29, "Ni 3d": 0.36, "Si 3p": 0.27}}, "structure": {"cell": {"a": 4.244, "b": 4.074, "c": 26.71}, "sites": [["Sr", "2a", 0, 0, 0], ["Sr", "2a", 0, 0, 0.3652], ["Sr", "2b", 0.5, 0, 0.6817], ["Ni", "2a", 0, 0, 0.132], ["Ni", "2b", 0.5, 0, 0.5467], ["Ni", "2b", 0.5, 0, 0.8145], ["Si", "2a", 0, 0, 0.2191], ["Si", "2a", 0, 0, 0.5904], ["Si", "2a", 0, 0, 0.7749], ["Si", "2b", 0.5, 0, 0.0899], ["Si", "2b", 0.5, 0, 0.2744], ["Si", "2b", 0.5, 0, 0.4581], ["Si", "2b", 0.5, 0, 0.9056]], "relaxed_in": "r²SCAN", "starting_structure": "a calculated one, made by putting other elements into a structure from the Materials Project or the Crystallography Open Database and relaxing it with the learned potential PET-OMat"}, "ground_state": {"method": "r²SCAN", "program": "our DFT code", "energy_above_hull_meV_per_atom": 41, "magnetic_order": "none"}, "notes_on_the_results": {"notes": ["Within 1.5 eV of the Fermi level the density of states, per eV and atom and averaged over about 0.1 eV, is highest (0.80) at the lower end of that range. Within 1.5 eV of the Fermi level it is lowest (0.22) at the upper end of that range."]}, "run_times": {"this_property": ["Our DFT code, r²SCAN single point with density of states, 2 runs (13 atoms, 9×9×9 k-mesh, 16×16×16 k-mesh for the density of states): 1.8 to 2.1 min each on 16 vCPUs (AMD EPYC).", "Of these, the runs added for the analysis of the shells (methods run: r²SCAN) used 33 vCPU-minutes.", "Of these, the runs added for the analysis of the Fermi level (methods run: r²SCAN) used 29 vCPU-minutes.", "A calculation may also rest on runs that weren't added for it."]}}